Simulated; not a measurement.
{"formula": "Rb2MnCl2F4", "space_group": "I4/mmm", "property": "band gap", "method": {"name": "HSE06, without phonons or spin–orbit coupling", "program": "dft", "known_error": "In our tests on 44 magnetic insulators of 3d metals, HSE06 missed the measured gap, mostly an edge of absorption, by 0.7 eV on average, and was usually too wide."}, "notes": ["Whether the gap is direct is judged in the zone of the magnetic cell, which is twice as large as the crystal's primitive cell and folds its bands.", "Excitations within a partly filled d shell can absorb light far below this gap.", "The remaining notes are on the crystal's structure and ground state.", "r²SCAN+U can choose the wrong magnetic order, or give one to a crystal that really has none."], "structure": {"cell": {"a": 6.646, "c": 8.154}, "sites": [["Rb", "4d", 0, 0.5, 0.25], ["Mn", "2a", 0, 0, 0], ["Cl", "4e", 0, 0, 0.2809], ["F", "8h", 0.193, 0.193, 0]], "relaxed_in": "r²SCAN+U (U = 1.7 eV on Mn)", "starting_structure": "a calculated one, made by putting other elements into a structure from the Materials Project or the Crystallography Open Database and relaxing it with the learned potential PET-OMat"}, "values": {"band_gap_eV": 3.2, "gap_type": "indirect", "least_direct_gap_eV": 3.35, "sizes_of_the_largest_moments_within_atomic_spheres_μB": {"Mn": 2.62}}, "ground_state": {"method": "r²SCAN+U", "program": "dft", "energy_above_hull_meV_per_atom": 23, "band_gap_eV": 2.2, "magnetic_order": "antiferromagnetic"}, "run_times": {"this_property": ["HSE06 single point with band energies (18 atoms, 24 k-points, bands at 2 k-points, spin-polarised): 74 s on 16 vCPUs (Intel Xeon)."]}}